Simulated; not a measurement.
{"formula": "Hf3ZrS8", "space_group": "R-3m", "property": "Seebeck coefficient against doping and temperature", "of": {"carriers": "electrons"}, "method": {"name": "Boltzmann equation at a constant relaxation time, on r²SCAN's bands with spin–orbit coupling and without rVV10", "program": "The DFT code and BoltzTraP2 26.3.1", "known_error": "In our only tests with gaps over 1 eV in r²SCAN, on three oxides and TiCoSb, whose gaps reach 2.2 eV, it fell short of all 14 measured coefficients, typically by a third."}, "notes": ["BoltzTraP2 interpolated the bands from 234 k-points that symmetry leaves distinct, and misses further points near the edges by about 2 meV.", "Each mass is that of one parabolic band with as many electrons and the same conductivity or Seebeck coefficient. Those are of the electrons alone, and count the undoped crystal's own among them.", "The values without an axis are for grains of all orientations side by side.", "While one sign of carrier conducts, the coefficient depends on how the relaxation time changes with energy, and not on its length. The second set of values has scattering in proportion to the density of states, which in doped crystals missed measurements by more, nearly always falling short, and sometimes had the wrong sign.", "The highest power factor is sought among the dopings of 10¹⁷ to 10²¹ per cm³ that give the coefficient the carriers' own sign, and leave the Fermi level within 0.5 eV of the gap.", "Doping only moves the Fermi level in the static crystal's bands, which is crude at 10²¹ per cm³. Phonon drag and polarons are left out, and whether the crystal can be so doped or so heated isn't calculated.", "The remaining notes are on the crystal's structure and ground state.", "The gap in r²SCAN+rVV10 is typically 20 to 30% too narrow, by our tests."], "caution": "Some of these results are doubtful; see the notes after them.", "values": {"net_doping_per_cm3": [1e+18, 1e+19, 1e+20, 1e+21], "seebeck_coefficient_microvolt_per_K": {"300 K": [-536, -340, -164, -49], "600 K": [-639, -441, -250, -93], "900 K": [-670, -498, -303, -130]}, "seebeck_coefficient_with_scattering_by_density_of_states_microvolt_per_K": {"300 K": [-458, -266, -110, -24], "600 K": [-569, -373, -188, -51], "900 K": [-613, -431, -239, -77]}, "seebeck_coefficient_by_axis_microvolt_per_K": {"a": {"300 K": [-537, -341, -165, -50], "600 K": [-641, -443, -252, -97], "900 K": [-683, -502, -307, -134]}, "c": {"300 K": [-532, -336, -160, -42], "600 K": [-630, -433, -241, -79], "900 K": [-616, -482, -287, -107]}}, "conductivity_over_relaxation_time_1e18_per_ohm_m_s": {"300 K": [0.048, 0.48, 4.8, 44], "600 K": [0.047, 0.47, 4.6, 43], "900 K": [0.046, 0.45, 4.4, 41]}, "conductivity_over_relaxation_time_by_axis_1e18_per_ohm_m_s": {"a": {"300 K": [0.057, 0.57, 5.7, 54], "600 K": [0.056, 0.56, 5.6, 53], "900 K": [0.056, 0.54, 5.4, 51]}, "c": {"300 K": [0.03, 0.3, 2.9, 24], "600 K": [0.028, 0.28, 2.7, 23], "900 K": [0.027, 0.25, 2.5, 21]}}, "undoped_seebeck_coefficient_microvolt_per_K": {"600 K": -243, "900 K": -162}, "undoped_seebeck_coefficient_with_scattering_by_density_of_states_microvolt_per_K": {"600 K": -543, "900 K": -312}, "undoped_seebeck_coefficient_by_axis_microvolt_per_K": {"a": {"600 K": -593, "900 K": -350}, "c": {"600 K": 388, "900 K": 246}}, "undoped_conductivity_over_relaxation_time_1e18_per_ohm_m_s": {"600 K": 0.00013, "900 K": 0.011}, "undoped_conductivity_over_relaxation_time_by_axis_1e18_per_ohm_m_s": {"a": {"600 K": 0.00012, "900 K": 0.011}, "c": {"600 K": 0.00014, "900 K": 0.011}}, "undoped_carriers_of_each_sign_per_cm3": {"600 K": 1700000000000000.0, "900 K": 1.5e+17}, "fermi_level_above_the_conduction_band_bottom_eV": {"300 K": [-0.09, -0.03, 0.05, 0.23], "600 K": [-0.24, -0.12, 0.01, 0.22], "900 K": [-0.42, -0.24, -0.05, 0.2]}, "conductivity_mass_in_electron_masses": {"300 K": [0.58, 0.59, 0.59, 0.64], "600 K": [0.6, 0.6, 0.61, 0.66], "900 K": [0.63, 0.63, 0.64, 0.69]}, "seebeck_mass_in_electron_masses": {"300 K": [1.4, 1.4, 1.5, 1.6], "600 K": [1.5, 1.5, 1.6, 1.7], "900 K": [1.6, 1.6, 1.6, 1.7]}, "highest_power_factor_over_relaxation_time_1e10_W_per_m_K2_s": {"300 K": 14, "600 K": 40, "900 K": 69}, "doping_at_that_power_factor_per_cm3": {"300 K": 2e+20, "600 K": 5e+20, "900 K": 8e+20}, "seebeck_coefficient_at_that_power_factor_microvolt_per_K": {"300 K": -112, "600 K": -131, "900 K": -142}, "gap_of_these_bands_eV": 1.2}, "structure": {"cell": {"a": 7.289, "c": 18.011}, "sites": [["Hf", "9d", 0.5, 0, 0.5], ["Zr", "3b", 0, 0, 0.5], ["S", "6c", 0, 0, 0.2463], ["S", "18h", 0.1653, 0.8347, 0.0868]], "relaxed_in": "r²SCAN+rVV10", "starting_structure": "a calculated one from the Alexandria database"}, "ground_state": {"method": "r²SCAN+rVV10", "program": "dft", "energy_above_hull_meV_per_atom": 8, "magnetic_order": "none"}, "notes_on_the_results": {"notes": ["The undoped crystal's own electrons and holes change the coefficient by 10 μV/K or more up to 10¹⁸ per cm³ at 900 K, and the second set's often at heavier doping and lower temperature too. Those values hang on the gap, and on giving electrons and holes the same relaxation time. r²SCAN usually makes a gap too narrow. HSE06 gives these bands a gap of 1.69 eV.", "The bands have a gap of 1.20 eV, against a gap of 1.21 eV without spin–orbit coupling.", "Within 0.3 eV of their bottom, the conduction bands have minima at Γ (one valley, shared by 2 bands) and at Γ (one valley, 0.05 eV higher).", "The undoped values hang on the gap, and the coefficient above all on the assumption that electrons and holes have the same relaxation time. At 600 K they hold only for a perfect crystal, since a real one's defects can outnumber so few carriers. At 600 K the coefficient can be tens of μV/K off, since the sums count no state over 18 kT from the Fermi level. At 300 K the gap is too wide for the sums to give them."]}, "run_times": {"this_property": ["r²SCAN single point, 2 runs (12 atoms): 9 s (50 k-points) and 12 s (5×5×5 k-mesh) on 4 vCPUs (AMD EPYC).", "r²SCAN single point with band energies, 2 runs (12 atoms, 50 k-points): 11 s (bands at 11 k-points) and 16 s (bands at 33 k-points) on 4 vCPUs (AMD EPYC).", "r²SCAN+SOC single point with band energies, 3 runs (12 atoms, 50 k-points): from 7 s (bands at 19 k-points) to 52 s (bands at 102 k-points) on 16 vCPUs, summing to 1.7 min.", "BoltzTraP2, band interpolation and Boltzmann transport (12 atoms, 11 bands, 234 irreducible k-points): 3 s on 4 vCPUs (AMD EPYC).", "BoltzTraP2, band interpolation and search for valleys (12 atoms, 11 bands, 234 irreducible k-points): 3 s on 4 vCPUs (AMD EPYC).", "Together these used 30 vCPU-minutes."]}}